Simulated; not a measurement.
{"formula": "Ca2Al2Hf2O9", "space_group": "Pbcn", "property": "point defect", "of": {"defect": "interstitial H"}, "method": {"name": "HSE06 supercell at one k-point, with the atoms held where r²SCAN left them after a search in PBEsol, and corrected for its size", "program": "VASP 6.6.1, with our DFT code for the band gap and the permittivities, and pydefect 0.10.1 for the correction", "known_error": "Hydrogen's levels were 0.09 eV from measured ones on average in eight semiconductors, though in wide gaps it came out deep where a shallow state is also seen."}, "notes": ["Charges from +1 to −3 were calculated, in a supercell of 120 atoms whose images lie 10.6 Å apart. There, at one mean-value k-point, away from Γ, VASP relaxed 17 defect structures with PBEsol, and then, with r²SCAN, the best at each charge that the defect held. A relaxation stops, often at its first step in the second functional, once it is predicted to gain under 4 meV more in the first or 8 meV in the second, and that gain is counted. One that runs out of steps may have up to 50 meV left. The size correction (after Kumagai and Oba) uses a static permittivity of 10.1 to 13.8 by axis.", "The study in r²SCAN has these doubts. A charge more negative than −1 would be unusual for this defect, and isn't counted. Its last electrons may be trapped on the host's atoms beside it. Whether a charge more negative than −1 is stable isn't known, since that turns on an energy that this method can't give. The hybrid ran only on its structures, so a level beside a charge of −2 isn't settled here either.", "Only its likeliest places were calculated, so a lower one may have been missed. Only the nearest neighbours are listed, so longer bonds may be left out.", "The remaining notes are on the crystal's structure and ground state.", "The gap in r²SCAN is typically 20 to 30% too narrow, by our tests."], "caution": "Some of these results are doubtful; see the notes after them.", "structure": {"cell": {"a": 9.074, "b": 5.53, "c": 14.904}, "sites": [["Ca", "8d", 0.0643, 0.1392, 0.1442], ["Al", "8d", 0.1586, 0.3073, 0.528], ["Hf", "8d", 0.1537, 0.3587, 0.8326], ["O", "4c", 0, 0.4816, 0.25], ["O", "8d", 0.0125, 0.2318, 0.9266], ["O", "8d", 0.1636, 0.3108, 0.4095], ["O", "8d", 0.1645, 0.0309, 0.7724], ["O", "8d", 0.2279, 0.4227, 0.0723]], "relaxed_in": "r²SCAN", "starting_structure": "a guess, made by putting other elements into another crystal's structure, and relaxing or resizing it with learned potentials"}, "values": {"host_band_gap_eV": 6.84, "stable_charges": [1, -1], "further_charges_may_be_stable": true, "transition_levels": [{"charges": "+1/-1", "above_valence_band_eV": 4.47, "below_conduction_band_eV": 2.37}]}, "ground_state": {"method": "r²SCAN", "program": "our DFT code", "energy_above_hull_meV_per_atom": 0, "magnetic_order": "none"}, "notes_on_the_results": {"notes": ["VASP then ran HSE06 on five of the defect's structures and on the perfect cell, with the atoms held. Those are the states that were stable in r²SCAN or might become so, and the hybrid hasn't tested any other charge. The valence-band top is the perfect cell's highest level, moved by r²SCAN's step from its k-point to the true top, and the gap of 6.8 eV is HSE06's by our DFT code. These values leave out spin–orbit coupling, which hardly changes the ground state's gap.", "As the Fermi level rises through the gap, the defect's charge seems to go from +1 to −1, then −2. (+1/−1) lies 4.47 eV above the valence-band top and 2.37 eV below the conduction-band bottom. It takes more than one electron at once (negative U), and there the charge 0 lies 1.31 eV higher. (−1/−2) isn't settled, and came out 6.64 eV above the valence-band top and 0.21 eV below the conduction-band bottom.", "Counting from the valence-band top, the study from r²SCAN's energies, in the same gap, has (+1/−1) at 4.37 eV; (−1/−2) at 6.58 eV. Not all of that study's levels are settled.", "At a charge of +1, it has 1 O at 0.98 Å. At a charge of −1, it has 2 Hf at 2.03 Å, 3 O at 2.15 to 2.30 Å and 1 Ca at 2.27 Å. At a charge of −2, with one unpaired electron and 80% of the atoms' spin on two Hf, it has 2 Hf at 2.01 to 2.05 Å, 3 O at 2.24 to 2.30 Å, 1 Al at 2.37 Å and 1 Ca at 2.40 Å.", "That near the conduction-band bottom, and at so high a charge, (−1/−2) may not lie in the gap at all, given the error of the correction for the cell's size.", "HSE06 often makes so wide a gap too narrow, by a few tenths of an eV or, in the widest, by over 2 eV, so levels may lie further from one edge or both than is given, and one just inside the true gap may be missed."]}, "run_times": {"this_property": ["Our DFT code, HSE06 single point with band energies (60 atoms, 8 k-points, bands at 2 k-points): 2.5 min on 32 vCPUs (AMD EPYC).", "Our DFT code, r²SCAN single point with band energies (60 atoms, 30 k-points, bands at 4 k-points): 24 s on 16 vCPUs (Intel Xeon).", "Our DFT code, r²SCAN DFPT Γ-point phonons, permittivity and Born charges with their ground state (60 atoms, 12 k-points, further k-points of its own for the field's response): 6.5 min on 16 vCPUs (Intel Xeon).", "pydefect, finite-size charge corrections, 23 runs: 2 to 3 s each on 4 vCPUs, summing to 58 s.", "Its runs, timed or not, include those on the perfect crystal, and the semilocal search for the defect's structures."]}}